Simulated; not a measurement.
{"formula": "Mg2Pt2ZnSi", "space_group": "Ibam", "property": "orbital make-up of the electronic states", "method": {"name": "r²SCAN, with Löwdin's projections of the states", "program": "our DFT code", "known_error": "In our tests on 61 crystals, our DFT code and VASP agreed within 0.05 eV on a centre and 1 point on a share nine times in ten, but another choice of orbitals often changes a share by 10 to 60% of itself, and typically moves a centre by 0.1 eV, or by 0.3 for an early metal's d and 0.7 for a metal's p."}, "notes": ["Our DFT code projects the states on free atoms' orbitals, made orthogonal by Löwdin's method, and our own script averages over energy, so counts and shares are approximate.", "A shell's centre is the mean energy of the middle 80% of its filled states, over all its element's atoms, and its marks are the means around their 10% and 90% points. Its count includes its share of the bonds, so a formally empty shell has one too.", "In our tests against measurement (in arXiv:1505.05245 and arXiv:2007.11150), r²SCAN put the d states of Zn and Cd 1.6 to 3.2 eV too high.", "Energies are from the Fermi level, and states are counted down to −12 eV, or −17 for Zn 3d and Si 3p. A shell may have gaps between its marks, so its centre is a mean and needn't be a level. Weight in a distant band can pull a mark far out, and the centre too.", "Densities of states are of both spins, and are converged to about 5%, except beside narrow peaks and in dips. Those at the Fermi level are averaged over about 0.1 eV, so beside a steep edge they take in its tail.", "These states are calculated without spin–orbit coupling, which would split Pt 5d."], "caution": "Some of these results are doubtful; see the notes after them.", "structure": {"cell": {"a": 5.358, "b": 14.249, "c": 5.238}, "sites": [["Mg", "8j", 0.1923, 0.1867, 0], ["Pt", "8j", 0.1996, 0.383, 0], ["Zn", "4a", 0, 0, 0.25], ["Si", "4b", 0.5, 0, 0.25]], "relaxed_in": "r²SCAN", "starting_structure": "a calculated one from the Alexandria database"}, "values": {"filled_shells": {"Pt 5d": {"electrons_per_atom": 9.3, "centre_eV": -3.97, "lower_mark_eV": -5.9, "upper_mark_eV": -2.3}, "Zn 3d": {"electrons_per_atom": 10.0, "centre_eV": -7.67, "lower_mark_eV": -8.1, "upper_mark_eV": -6.9}, "Si 3p": {"electrons_per_atom": 3.0, "centre_eV": -5.12, "lower_mark_eV": -8.9, "upper_mark_eV": -0.7}}, "states_at_the_fermi_level_per_eV_per_atom": 0.34, "mean_states_per_eV_per_atom_in_ranges_from_the_fermi_level": {"−1.5 to 0 eV": 0.34, "−0.3 to 0 eV": 0.34, "0 to 0.3 eV": 0.31, "0 to 1.5 eV": 0.29}, "shares_at_the_fermi_level_percent": {"Si 3p": 22, "Pt 5d": 18, "the rest": 60}, "states_at_the_fermi_level_per_eV_per_atom_of_its_element": {"Pt 5d": 0.18, "Zn 3d": 0.007, "Si 3p": 0.45}}, "ground_state": {"method": "r²SCAN", "program": "our DFT code", "energy_above_hull_meV_per_atom": 94, "magnetic_order": "none"}, "notes_on_the_results": {"notes": ["Within 1.5 eV of the Fermi level the density of states, per eV and atom and averaged over about 0.1 eV, is highest (0.41) at −0.90 eV. Within 1.5 eV of the Fermi level it is lowest (0.22) at the lower end of that range.", "The rest of the states lies in shells that aren't named, such as most elements' outer s, or in no orbital, as between the atoms. At the Fermi level it is so large that the named shells are a poor description. Most metals' empty p shells aren't projected on, so their neighbours' counts and shares take in part of that weight."]}, "run_times": {"this_property": ["Our DFT code, r²SCAN single point with density of states (12 atoms, 7×7×7 k-mesh, 14×14×14 k-mesh for the density of states): 24 s on 16 vCPUs (AMD EPYC)."]}}